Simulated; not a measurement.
{"title": "SiH₂Cl₂(g) → SiHCl₂* + H*, at the two atoms of one dimer (bare Ge and bare P) on Ge(001)-2×1", "sort": "dissociative adsorption", "process": "epitaxy on Ge from the vapour, or its doping, pretreatment or contamination", "equation": "SiH₂Cl₂(g) → SiHCl₂* + H*", "surface": "Ge(001)-2×1: rows of dimers, eight to a cell. It is clean. The site is the two atoms of one dimer (Ge and P), which are bare. In the equation, * marks a group on the surface.", "molecules": ["dichlorosilane"], "series": [{"series": "dissociative adsorption, as the site's atoms change (reaction: SiH₂Cl₂(g) → SiHCl₂* + H*; crystal: Ge; face: (001)-2×1; cover of the other sites: none; site: the two atoms of one dimer)", "what_changes": "the site's atoms", "here": "at the two atoms of one dimer (bare Ge and bare P)"}, {"series": "dissociative adsorption, as the reaction changes (crystal: Ge; face: (001)-2×1; cover of the other sites: none; at the two atoms of one dimer (bare Ge and bare P))", "what_changes": "the reaction", "here": "SiH₂Cl₂(g) → SiHCl₂* + H*"}], "method": {"slab": "The slab has 7 atomic layers, and was built at the bulk's r²SCAN+rVV10 lattice constants. Its lowest two layers are held, as is the underside's ending of H. The top's reconstruction and cover were chosen, and weren't tested against others. For this record DFT relaxed all but the 64 held atoms of the slab's 144 (Ge₁₁₁PH₃₂), in a periodic cell of 16.00 by 16.00 Å at 90° (2.56 nm²) that is 27.5 Å high.", "dft": "Plane-wave PAW DFT in our DFT code, with a cutoff of 510 eV (around which the plane waves fade out), the single k-point (0.25, 0.25), Gaussian smearing of 0.02 eV and a dipole correction. Each gas is one molecule in a box, at the same cutoff. Structures were converged on r²SCAN+rVV10's own forces, to 0.03 eV/Å unless a doubt says otherwise, by our optimiser, in which a learned potential only chooses the next point. Each energy is then a single point with a search for lower electronic states, magnetic ones included. The values in HSE06-D3(BJ), rev-vdW-DF2 and RPBE are such single points on r²SCAN+rVV10's structures, and not those methods' own minima or saddles. RPBE has no dispersion term, so can put a state that dispersion binds, as it does a large adsorbed molecule, far too high.", "search": "Paths were searched with the potential PET-MAD (PET-MAD-S 1.6, learned from r²SCAN without spin), with D3(BJ) added. From 2 choices of reacting atoms it relaxed 205 poses with the bonds half made, tried to climb from 25 of them to saddles, and drove the bonds from 20 other starts, and found 16 paths, repeats included. The choices were of these sorts: SiHCl₂ goes to the Ge atom and H to the P atom; SiHCl₂ goes to the P atom and H to the Ge atom. Some of those tries were on this slab with its other bare atoms of group IV capped by H, since the potential can let them catch the fragments. A saddle from there was only a first guess on the bare slab. 3 of the lowest paths were then tried in DFT. The record gives one that runs downhill from the gas if there is one, and otherwise the lowest, preferring those without side reactions. Each saddle has a negative curvature in DFT, and was followed down on both sides. A lower path, or another reaction altogether, may exist. Any barrier between the gas and the path's start wasn't searched for in DFT.", "zero_point_terms": "They are harmonic, from the vibrations of 11 atoms at and around the reacting bonds, with all the others held. Each is for r²SCAN+rVV10's own states, and needn't suit a method whose value is between others.", "warnings": "The optimiser's points go through the program's interface for dynamics, which can warn of a trajectory's energy whenever the search jumps to an unrelated structure. A real change of electronic state at a given structure shows against its single point, and is then listed as a doubt."}, "known_errors": ["This sort of step missed our check against measurements. Against 3 measured activation energies of hydrides' and HCl's sticking on Si(001) and Ge(001), with zero-point terms added and the lowest of our mechanisms for each, r²SCAN+rVV10 was off by 0.33 eV on average (98% of their mean size), and too low in each. On the same structures the error was 0.26 eV (77%) in HSE06-D3(BJ), 0.21 eV (62%) in rev-vdW-DF2, 0.19 eV (57%) in RPBE. An apparent activation energy of sticking is only a rough measure of the saddle's energy from the gas.", "In 94 random steps of this kind, a second search with two to four times the tries found a path more than 0.1 eV lower, or one with no barrier, in 6, where barriers averaged 1.0 eV. Six slower ones hadn't ended, and neither search can find a mechanism that wasn't among its routes.", "On our structures, mostly of non-metals, VASP's single points repeated 133 of r²SCAN+rVV10's barriers to 0.008 eV on average (1% of their mean size), and 159 reaction energies to 0.012 eV (1%). A finer k-mesh moved such values by under 0.01 eV on average (under 1%), and by 0.17 eV at most.", "Energies are electronic ones, extrapolated to no smearing, with no zero-point, thermal or entropy terms and no spin–orbit coupling. They hold for this slab and coverage, and the slab's size wasn't varied for this case."], "reacting_bonds": {"site_and_mechanism": "SiHCl₂ goes to the P atom and H to the Ge atom", "bonds_to_form": ["Si145–P12", "H148–Ge11"], "bonds_to_break": ["Si145–H148"]}, "outcome": "One saddle was found on the path.", "values": [{"quantity": "barrier", "definition": "The energy of the saddle less that of the adsorbed complex. The path itself starts 0.18 eV above the latter, and no barrier between those two was calculated.", "eV": {"r²SCAN+rVV10": 0.43, "HSE06-D3(BJ)": 0.43, "rev-vdW-DF2": 0.44, "RPBE": 0.41}, "agreement": "The slab's 3 methods with dispersion span 0.01 eV, or 2% of r²SCAN+rVV10's value.", "zero_point_term_to_add_eV": {"r²SCAN+rVV10": -0.03}}, {"quantity": "saddle's energy from the gas", "definition": "The energy of the saddle less that of the reactants apart. It's negative where the saddle lies below the gas's level.", "eV": {"r²SCAN+rVV10": -0.07, "HSE06-D3(BJ)": -0.26, "rev-vdW-DF2": 0.0, "RPBE": 0.5}, "agreement": "The slab's 3 methods with dispersion span 0.26 eV. RPBE, without dispersion, has the opposite sign to r²SCAN+rVV10.", "zero_point_term_to_add_eV": {"r²SCAN+rVV10": -0.02}}, {"quantity": "reverse barrier", "definition": "The energy of the saddle less that of the path's end.", "eV": {"r²SCAN+rVV10": 1.45, "HSE06-D3(BJ)": 1.49, "rev-vdW-DF2": 1.3, "RPBE": 1.14}, "agreement": "The slab's 3 methods with dispersion span 0.19 eV, or 13% of r²SCAN+rVV10's value.", "zero_point_term_to_add_eV": {"r²SCAN+rVV10": -0.03}}, {"quantity": "largest rise", "definition": "Each method's own largest rise from one state to a later one, between the reactants and the products, among the states that it calculated. In r²SCAN+rVV10 it's from the adsorbed complex to the saddle.", "eV": {"r²SCAN+rVV10": 0.43, "HSE06-D3(BJ)": 0.43, "rev-vdW-DF2": 0.44, "RPBE": 0.5}, "agreement": "The slab's 3 methods with dispersion span 0.01 eV, or 2% of r²SCAN+rVV10's value.", "zero_point_term_to_add_eV": {"r²SCAN+rVV10": -0.03}}, {"quantity": "adsorption energy", "definition": "The energy of the adsorbed complex less that of the reactants apart. It's negative where the gas binds, before it reacts. Only places near the reacting sites were searched.", "eV": {"r²SCAN+rVV10": -0.5, "HSE06-D3(BJ)": -0.69, "rev-vdW-DF2": -0.44, "RPBE": 0.08}, "agreement": "The slab's 3 methods with dispersion agree on the sign, and span 0.25 eV, or 50% of r²SCAN+rVV10's value. RPBE, without dispersion, has the opposite sign to r²SCAN+rVV10.", "zero_point_term_to_add_eV": {"r²SCAN+rVV10": 0.01}}, {"quantity": "reaction energy", "definition": "The energy of the path's end less that of the reactants apart. It's negative where the step releases energy. The product is the minimum in which this path ends, and may not be the lowest.", "eV": {"r²SCAN+rVV10": -1.52, "HSE06-D3(BJ)": -1.75, "rev-vdW-DF2": -1.3, "RPBE": -0.65}, "agreement": "The slab's 3 methods with dispersion agree on the sign, and span 0.45 eV, or 30% of r²SCAN+rVV10's value. RPBE, without dispersion, has the same sign as r²SCAN+rVV10.", "zero_point_term_to_add_eV": {"r²SCAN+rVV10": 0.01}}], "rate_constants": {"about": "log₁₀ of rates in s⁻¹ over one saddle at one site, by harmonic transition-state theory. Each takes its method's energies, and r²SCAN+rVV10's quantum vibrations of the atoms that the zero-point terms cover, with those under 50 cm⁻¹ raised to that. The spread is that of the methods with dispersion. It isn't the whole error, since tunnelling, other paths, anharmonic motion and the other atoms' entropy are left out. None is given where a barrier is too low for the theory, or from a molecule that the method binds by under 3kT. They haven't been checked against measurements, and aren't rates of growth or etching.", "tables": [{"of": "From the gas over the saddle. It's for a free site and an ideal gas at 1 Torr, and holds while adsorbed molecules mostly desorb again. None is given where they would mostly fill the site.", "rates": [{"celsius": 300, "log10_per_second": {"r²SCAN+rVV10": 0.9, "HSE06-D3(BJ)": 2.6, "rev-vdW-DF2": 0.4, "RPBE": -4.0}, "spread_in_decades": 2.2}, {"celsius": 400, "log10_per_second": {"r²SCAN+rVV10": 0.9, "HSE06-D3(BJ)": 2.3, "rev-vdW-DF2": 0.4, "RPBE": -3.3}, "spread_in_decades": 1.9}, {"celsius": 500, "log10_per_second": {"r²SCAN+rVV10": 0.9, "HSE06-D3(BJ)": 2.2, "rev-vdW-DF2": 0.5, "RPBE": -2.8}, "spread_in_decades": 1.7}]}, {"of": "From the adsorbed complex over the saddle. The molecule can desorb instead, so this doesn't rank gases by how readily they react.", "rates": [{"celsius": 300, "log10_per_second": {"r²SCAN+rVV10": 8.0, "HSE06-D3(BJ)": 8.0, "rev-vdW-DF2": 7.9, "RPBE": null}, "spread_in_decades": 0.1}, {"celsius": 400, "log10_per_second": {"r²SCAN+rVV10": 8.5, "HSE06-D3(BJ)": 8.5, "rev-vdW-DF2": 8.4, "RPBE": null}, "spread_in_decades": 0.1}, {"celsius": 500, "log10_per_second": {"r²SCAN+rVV10": 8.9, "HSE06-D3(BJ)": 8.9, "rev-vdW-DF2": 8.8, "RPBE": null}, "spread_in_decades": 0.1}]}, {"of": "Backwards from the path's end over the saddle.", "rates": [{"celsius": 300, "log10_per_second": {"r²SCAN+rVV10": 0.1, "HSE06-D3(BJ)": -0.3, "rev-vdW-DF2": 1.4, "RPBE": 2.8}, "spread_in_decades": 1.7}, {"celsius": 400, "log10_per_second": {"r²SCAN+rVV10": 1.9, "HSE06-D3(BJ)": 1.6, "rev-vdW-DF2": 3.1, "RPBE": 4.2}, "spread_in_decades": 1.5}, {"celsius": 500, "log10_per_second": {"r²SCAN+rVV10": 3.3, "HSE06-D3(BJ)": 3.1, "rev-vdW-DF2": 4.3, "RPBE": 5.3}, "spread_in_decades": 1.2}]}]}, "notes": ["HSE06-D3(BJ)'s values are less sure, since the program warned of the surface before the step (gap may close)."], "states": {"about": "All of these are r²SCAN+rVV10's, unless a key names another method. An atom's number is its place in the cell, and a bonded neighbour is any atom within about 1.3 times the sum of the covalent radii, which at a saddle can be a mere contact. Energies count from the surface before the step, with any arriving gas far away. An imaginary wavenumber is from DFT's curvature along a direction that the optimiser's model gave, so its size is a lower limit. Stiff vibrations are the harmonic ones above 1300 cm⁻¹, of the atoms around the reacting bonds alone. Bader's charges are left out where their basins were doubtful, and on a slab with covalent bonds between like atoms, where their signs can mislead. Löwdin's are on another scale, and are too positive by the electrons that their orbitals miss, as their mean shows. Atoms' moments are Hirshfeld's. A slab's gap and edges are those of the whole thin slab at its k-points, surface states and underside included, so they aren't the material's own. Those points omit Γ, so they can overstate even the slab's gap, and serve only to compare states. Where a molecule has no bound empty level, its LUMO is a state of its box. The dipole is the whole cell's, and is positive where its positive end is on top.", "in_order": [{"state": "the surface before the step", "is": "a minimum", "bonded_neighbours_Å": {"Ge11": "P12 2.35, Ge23 2.44, Ge27 2.44", "P12": "Ge11 2.35, Ge28 2.39, Ge24 2.39"}, "loewdin_charges_e": {"Ge11": 0.17, "P12": -0.09, "mean of all atoms": 0.03}, "moments_muB": {"cell": 1.0, "Ge11": 0.24, "Ge8": 0.16, "Ge16": 0.16}, "gap_eV": {"r²SCAN+rVV10": 0.25, "HSE06-D3(BJ)": 0.4}, "band_edges_from_the_vacuum_eV": {"r²SCAN+rVV10": {"highest_filled": -4.67, "lowest_empty": -4.42}, "HSE06-D3(BJ)": {"highest_filled": -4.57, "lowest_empty": -4.17}}, "dipole_e_Å": -0.16}, {"state": "the arriving gas", "is": "a molecule of SiH₂Cl₂", "lengths_Å": {"Si145–H148": 1.47}, "stiff_vibrations_per_cm": [2268, 2280], "bonded_neighbours_Å": {"Si145": "H148 1.47, H149 1.47, Cl146 2.04, Cl147 2.04", "H148": "Si145 1.47"}, "loewdin_charges_e": {"Si145": 0.97, "H148": -0.08, "mean of all atoms": 0.07}, "homo_lumo_gap_eV": {"r²SCAN+rVV10": 7.38, "HSE06-D3(BJ)": 8.03}}, {"state": "the adsorbed complex", "is": "a minimum off the path, the lowest that was found with the gas whole, which may lie at another site", "energy_eV": -0.5, "lengths_Å": {"Si145–H148": 1.47, "Cl147–Ge14": 2.98, "Si145–Ge15": 3.84}, "stiff_vibrations_per_cm": [2257, 2294], "bonded_neighbours_Å": {"Ge14": "Ge26 2.45, Ge30 2.45, Ge13 2.56", "Ge15": "Ge16 2.51, Ge31 2.52, Ge27 2.52", "Si145": "H148 1.47, H149 1.47, Cl146 2.03, Cl147 2.07", "Cl147": "Si145 2.07", "H148": "Si145 1.47"}, "loewdin_charges_e": {"Ge14": 0.2, "Ge15": -0.13, "Si145": 0.93, "Cl147": -0.18, "H148": -0.06, "mean of all atoms": 0.03}, "moments_muB": {"cell": 1.0, "Ge11": 0.51}, "gap_eV": {"r²SCAN+rVV10": 0.49, "HSE06-D3(BJ)": 0.8}, "dipole_e_Å": -0.07}, {"state": "the path's start", "is": "a minimum", "energy_eV": -0.32, "lengths_Å": {"Si145–P12": 3.6, "H148–Ge11": 2.1, "Si145–H148": 1.51}}, {"state": "the saddle", "is": "a saddle", "energy_eV": -0.07, "lengths_Å": {"Si145–P12": 2.57, "H148–Ge11": 1.78, "Si145–H148": 1.63}, "angles_deg": {"H148–Si145–P12": 78, "Si145–H148–Ge11": 127}, "imaginary_wavenumber_per_cm": 48, "stiff_vibrations_per_cm": [1425, 2224], "bonded_neighbours_Å": {"Ge11": "H148 1.78, P12 2.40, Ge23 2.47, Ge27 2.48", "P12": "Ge24 2.37, Ge28 2.40, Ge11 2.40, Si145 2.57", "Si145": "H149 1.47, H148 1.63, Cl147 2.06, Cl146 2.10, P12 2.57", "H148": "Si145 1.63, Ge11 1.78"}, "loewdin_charges_e": {"Ge11": 0.24, "P12": -0.09, "Si145": 0.91, "H148": -0.08, "mean of all atoms": 0.03}, "moments_muB": {"cell": 1.0, "Ge16": 0.54}, "gap_eV": {"r²SCAN+rVV10": 0.43, "HSE06-D3(BJ)": 0.75}, "dipole_e_Å": -0.42}, {"state": "the path's end", "is": "a minimum", "energy_eV": -1.52, "lengths_Å": {"Si145–P12": 2.23, "H148–Ge11": 1.55, "Si145–H148": 3.36}, "stiff_vibrations_per_cm": [2017, 2262], "bonded_neighbours_Å": {"Ge11": "H148 1.55, P12 2.45, Ge23 2.47, Ge27 2.48", "P12": "Si145 2.23, Ge24 2.39, Ge28 2.43, Ge11 2.45", "Si145": "H149 1.47, Cl146 2.05, Cl147 2.05, P12 2.23", "H148": "Ge11 1.55"}, "loewdin_charges_e": {"Ge11": 0.15, "P12": 0.0, "Si145": 0.89, "H148": -0.02, "mean of all atoms": 0.03}, "moments_muB": {"cell": 1.0, "Ge16": 0.54}, "gap_eV": {"r²SCAN+rVV10": 0.51, "HSE06-D3(BJ)": 0.83}, "dipole_e_Å": -0.09}]}, "structures": {"about": "Positions in Å of the reacting groups and the atoms that hold them, with the vacuum along +z. The slab is periodic in its plane, so two bonded atoms may be printed a cell apart. The minima and saddles are r²SCAN+rVV10's.", "the path's start": "Ge11 8.95 8.01 14.80; P12 11.27 8.02 15.29; Ge23 8.13 5.80 14.10; Ge24 11.88 6.10 14.02; Ge27 8.14 10.21 14.08; Ge28 11.86 9.98 14.05; Si145 9.11 8.45 18.14; Cl146 7.66 9.04 19.44; Cl147 9.91 6.68 18.73; H148 8.42 8.19 16.82; H149 10.14 9.48 18.00", "the saddle": "Ge11 8.86 8.01 14.88; P12 11.24 8.00 15.14; Ge23 8.13 5.79 14.07; Ge24 11.88 6.04 13.99; Ge27 8.13 10.24 14.09; Ge28 11.87 10.03 14.03; Si145 10.32 8.03 17.55; Cl146 9.04 8.20 19.20; Cl147 11.24 6.23 17.95; H148 8.96 7.97 16.66; H149 11.09 9.28 17.71", "the path's end": "Ge11 8.73 8.00 15.18; P12 11.18 8.00 15.01; Ge23 8.14 5.86 14.10; Ge24 11.88 5.98 13.95; Ge27 8.14 10.16 14.12; Ge28 11.86 10.09 13.99; Si145 11.94 7.95 17.10; Cl146 11.47 6.15 17.95; Cl147 13.98 8.15 17.04; H148 8.61 7.98 16.72; H149 11.39 9.03 17.93"}, "run_times": ["relaxations with the learned potential PET-MAD and D3(BJ) (144 atoms): 40 s on 8 vCPUs (AMD EPYC).", "a run of our DFT code that needed more memory (144 atoms): 1,071 s on 16 vCPUs (Intel Xeon).", "r²SCAN+rVV10 relaxation in our DFT code, with the learned potential PET-MAD choosing the steps (144 atoms): 267 s on 32 vCPUs (AMD EPYC).", "r²SCAN+rVV10 single point in our DFT code, with a search for lower electronic states, 9 runs (144 to 149 atoms): 416 to 1,690 s each on 16 vCPUs (AMD EPYC, Intel Xeon).", "r²SCAN+rVV10 relaxation in our DFT code, with the learned potential PET-MAD choosing the steps, 5 runs (144 to 149 atoms): 626 to 1,464 s each on 16 vCPUs (AMD EPYC, Intel Xeon).", "search for the step's paths with the learned potential PET-MAD and D3(BJ), 2 runs (149 to 163 atoms): 1,594 to 2,642 s each on 16 vCPUs (AMD EPYC, Intel Xeon).", "r²SCAN+rVV10 relaxation of a molecule in our DFT code, with the learned potential PET-MAD choosing the steps (5 atoms): 17 s on 8 vCPUs (AMD EPYC).", "r²SCAN+rVV10 single point of a molecule in our DFT code, with a search for lower electronic states (5 atoms): 21 s on 8 vCPUs (AMD EPYC).", "r²SCAN+rVV10 search for saddles and their ends in our DFT code, with the learned potential PET-MAD choosing the steps (149 atoms): 11,821 s on 16 vCPUs (Intel Xeon).", "rev-vdW-DF2 single point of a molecule in our DFT code, with a search for lower electronic states (5 atoms): 11 s on 8 vCPUs (AMD EPYC).", "RPBE single point of a molecule in our DFT code, with a search for lower electronic states (5 atoms): 7 s on 8 vCPUs (AMD EPYC).", "HSE06-D3(BJ) single point of a molecule in our DFT code, with a search for lower electronic states (5 atoms): 16 s on 8 vCPUs (AMD EPYC).", "rev-vdW-DF2 single point in our DFT code, with a search for lower electronic states (144 atoms): 468 s on 16 vCPUs (AMD EPYC).", "RPBE single point in our DFT code, with a search for lower electronic states (144 atoms): 399 s on 16 vCPUs (AMD EPYC).", "HSE06-D3(BJ) single point in our DFT code, with a search for lower electronic states (144 atoms): 44 s on one H100.", "rev-vdW-DF2 single points on 3 structures in our DFT code, with a search for lower electronic states (149 atoms): 897 s on 16 vCPUs (AMD EPYC).", "RPBE single points on 3 structures in our DFT code, with a search for lower electronic states (149 atoms): 809 s on 16 vCPUs (AMD EPYC).", "HSE06-D3(BJ) single points on 3 structures in our DFT code, with a search for lower electronic states (149 atoms): 119 s on one H100.", "r²SCAN+rVV10 force constants by finite differences in our DFT code, 4 runs (144 to 149 atoms): 2,144 to 5,360 s each on 16 vCPUs (AMD EPYC).", "r²SCAN+rVV10 force constants by finite differences in our DFT code (5 atoms): 58 s on 8 vCPUs (AMD EPYC)."]}